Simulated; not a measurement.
{"formula": "YMg4Pt2", "space_group": "P4_2/mnm", "property": "Bader charges", "method": {"name": "r²SCAN, with Bader's analysis of the density", "program": "our DFT code", "known_error": "In our tests on over 100 crystals, our DFT code's and VASP's mean charges of an element differed by 0.01 e in the median, and by about 0.3 e at most, in perchlorates, where our DFT code's match a calculation with all the electrons."}, "notes": ["A Bader charge is not an oxidation state: in a salt it's usually smaller, and in an alloy it also counts how the atoms share the space.", "Our own script averages the atoms' charges, and gives any maximum of the density on a bond between two like atoms of a non-metal or metalloid to those atoms.", "Electrons between the atoms, as in an electride, count as an atom's unless the density has a maximum there.", "The values leave out spin–orbit coupling."], "structure": {"cell": {"a": 7.963, "c": 4.43}, "sites": [["Y", "2a", 0, 0, 0], ["Mg", "8i", 0.1661, 0.5856, 0], ["Pt", "4f", 0.2643, 0.2643, 0]], "relaxed_in": "r²SCAN", "starting_structure": "a calculated one from the Alexandria database"}, "values": {"mean_charges_e": {"Y": 1.76, "Mg": 1.46, "Pt": -3.8}, "mean_basin_volumes_Å3": {"Y": 17.7, "Mg": 6.9, "Pt": 47.5}}, "ground_state": {"method": "r²SCAN", "program": "our DFT code", "energy_above_hull_meV_per_atom": 73, "magnetic_order": "none"}, "run_times": {"this_property": ["Our DFT code, r²SCAN single point with Bader charges (14 atoms, 350 k-points): 53 s on 4 vCPUs (Intel Xeon)."]}}